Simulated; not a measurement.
{"formula": "BaRhIn", "space_group": "P2_1/c", "property": "relaxed structure and formation energy", "method": {"name": "r²SCAN", "program": "dft", "known_error": "On alloys and other crystals with few anions or none in our tests, it missed measured formation enthalpies by 0.05 eV per atom and volumes by 1.5% on average. Its competing phases and elements may have used any of our builds. Put on one zero, their energies agreed within 0.13 meV per atom in nine of ten, but about one magnetic run in fifty ended in another state."}, "notes": ["The hull is built from a list of measured and predicted phases of these elements, in the same method. Most of those were relaxed by a learned potential and then loosely by DFT, which in a few left the potential's cell as it was.", "In our tests the cohesive energies of 22 transition metals missed by 0.4 eV per atom on average, and a compound carries its elements' errors in proportion.", "The states at the Fermi level are averaged over about 0.1 eV.", "The formation energy is relative to bcc Ba, fcc Rh and tetragonal In."], "structure": {"cell": {"a": 7.014, "b": 6.859, "c": 9.147, "beta": 126.57}, "sites": [["Ba", "4e", 0.1921, 0.1412, 0.4082], ["Rh", "4e", 0.3626, 0.6056, 0.342], ["In", "4e", 0.3137, 0.6447, 0.6089]], "relaxed_in": "r²SCAN", "before_relaxation": {"source": "a calculated one from the Alexandria database", "space_group": "P2_1/c", "cell": {"a": 7.095, "b": 6.941, "c": 9.051, "beta": 125.95}, "sites": [["Ba", "4e", 0.1964, 0.1409, 0.412], ["Rh", "4e", 0.3586, 0.5956, 0.3359], ["In", "4e", 0.304, 0.6452, 0.6037]]}}, "values": {"formation_energy_eV_per_atom": -0.508, "energy_above_hull_meV_per_atom": 0, "cohesive_energy_eV_per_atom": 3.8, "band_gap_eV": 0.0, "states_at_fermi_level_per_eV_per_atom": 0.5, "unenhanced_sommerfeld_coefficient_mJ_per_K2_per_mol_of_atoms": 1.18, "density_g_per_cm3": 6.67, "volume_Å3_per_atom": 29.45, "magnetic_order": "none", "dimensions_of_bonding": 3, "is_polar": false, "nearest_neighbours_Å": {"Rh–In": 2.59, "Ba–Rh": 3.08}, "neighbours": {"Ba": "4 Rh (2 at 3.08 to 3.13 and 2 at 3.58 to 3.79 Å, the nearest two 149° apart) and 7 In at 3.64 to 3.87 Å", "Rh": "3 In (1 at 2.59, 1 at 2.66 and 1 at 2.67 Å), 1 Rh at 2.74 Å and 4 Ba (2 at 3.08 to 3.13 and 2 at 3.58 to 3.79 Å)", "In": "3 Rh (1 at 2.59, 1 at 2.66 and 1 at 2.67 Å) and 7 Ba at 3.64 to 3.87 Å"}, "lowest_mixture_of_other_formulas": [{"formula": "Ba3Rh4In4", "space_group": "I-43m", "share_of_atoms": 0.611, "formation_energy_eV_per_atom": -0.53, "structure_is_from": "OQMD"}, {"formula": "Ba2Rh2In", "space_group": "C2/c", "share_of_atoms": 0.278, "formation_energy_eV_per_atom": -0.418, "structure_is_from": "OQMD"}, {"formula": "BaIn", "space_group": "Cmcm", "share_of_atoms": 0.111, "formation_energy_eV_per_atom": -0.579, "structure_is_from": "the Materials Project"}], "energy_above_that_mixture_meV_per_atom": -4}, "notes_on_the_results": {"notes": ["DFT reaches this structure both by itself and after a learned potential has taken the relaxation's first steps. No distortion of lower symmetry was looked for, except any that an order of spins or orbitals brings, so the crystal may be unstable against one.", "Another structure of this formula, one from Alexandria in space group C2/m, lies 3 meV per atom above the crystal, which counts as a tie, and its volume is about 3% smaller.", "No lower state came from starting with parallel or opposed spins."]}, "run_times": {"relaxation_and_ground_state": ["The learned potential PET-MAD, first guess at the structure, which DFT may not use (12 atoms): 12 s on 4 vCPUs (Intel Xeon).", "r²SCAN single point, 8 runs: from 10 s (12 atoms, 90 k-points, light settings) to 77 s (12 atoms, 90 k-points, spin-polarised, light settings) on 4 vCPUs, summing to 4.1 min.", "r²SCAN single point, 5 runs (12 atoms): from 8 s to 36 s (both of those: 90 k-points, spin-polarised, light settings) on 16 vCPUs, summing to 1.7 min.", "r²SCAN relaxation (12 atoms, 120 k-points, 8 steps): 35 s on 16 vCPUs (AMD EPYC).", "r²SCAN relaxation (12 atoms, 40 k-points, 5 steps): 16 s on 4 vCPUs (Intel Xeon 6975P-C).", "r²SCAN single point with band energies (12 atoms, 126 k-points, bands at 207 k-points): 56 s on 4 vCPUs (AMD EPYC).", "Together these used 59 vCPU-minutes."]}}